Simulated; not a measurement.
{"subject": "A step of wet etching: the Si–Si bond of Si(OH)₃–Si(SiH₃)₃, attacked in water by OH⁻, with 3 further water molecules", "context": "The cluster is a free molecule that stands for one site of silicon, with no lattice to hold it. The etchant is met in TMAH, KOH and ammonia baths. Clusters and etchants are crossed systematically, so this needn't be a workable etch, and one step's rate isn't a film's etch rate.", "cluster_smiles": "O[Si:1](O)(O)[Si:2]([SiH3])([SiH3])[SiH3]", "etchant_smiles": "[OH-:3]", "numbered_atoms": "1 is the centre, 2 leaves it, and 3 or an atom like it attacks. Protons on N, O, S and halogens are free to move, so the names are of the starting forms.", "total_charge": -1, "method": {"search": "A learned potential (OrbMol-v2), with a correction for the solvent that we fitted to DFT, searched at random for the complexes, intermediates and saddles, with protons passing directly or by way of the other molecules. It kept only paths on which the named etchant breaks the named bond, though a water may bind the centre too, and which leave the cluster's other bonds whole. So an attack by another of the molecules, on another bond or on a capping group may be faster. Most of that search ran on a quicker network that we taught to copy the potential, which then refined the lowest. All structures are closed shells, so no path by way of radicals, or of the solid's own electrons and holes, was searched.", "structures_and_vibrations": "B3LYP-D4 in PySCF, in a C-PCM continuum of water with SMD's radii (but at least 2 Å for metals), then converged the lowest candidates, followed each saddle downhill to both its ends by relaxations in short steps, and gave the vibrations, by differences of its forces. Its basis is def2-SVP on H to F, and def2-TZVP on heavier atoms without the main groups' f functions, with diffuse functions on N, chalcogens and halogens. Every structure, vibration and energy here is from DFT or beyond. ", "energies": "Final energies are single points by PySCF, in the def2-TZVPD basis with density fitting, in SMD's continuum of water at 25 °C, with SMD18's radii for Br and I and at least 2 Å for each metal. Elements past Kr have def2's scalar-relativistic core potentials, and there is no other relativity, no spin–orbit coupling and no counterpoise correction. The second continuum is C-PCM, with 1.2 times the van der Waals radii (1.32 Å for H, and at least 2.4 Å for metals) and no surface tensions. The values in a vacuum are on the same structures. There most ions with two or more negative charges don't bind their last electrons, which only the basis holds in. CCSD(T) is a composite estimate of its basis limit in a vacuum, with ωB97M-V's solvation energy added: Hartree–Fock in quadruple zeta, MP2's correlation extrapolated from triple and quadruple zeta (both by PySCF), and Psi4's DLPNO-CCSD(T) less its local MP2 in triple zeta, with its normal cut-offs, but for a tight one on pairs and looser ones on triples. The bases are jun-cc-pV(n+d)Z for H, B to F and Al to Cl, cc-pwCVnZ for the d block, and aug-cc-pwCVnZ less its highest diffuse shell for the heavier p block, with core potentials from Cu on. The d block's outer cores and the heavier p block's d shells are correlated, and other cores are frozen. On 14 small reactions of ours, the local approximation was 0.014 eV (0.6% of their mean size) from canonical CCSD(T) on average, and at most 0.04 eV (3%), and bound every complex a little too weakly.", "charges_and_bond_orders": "Charges, Wiberg's bond orders (both in intrinsic atomic orbitals) and frontier levels are ωB97M-V's in SMD. Atoms are numbered by their lines in that point's own structure, and angles are in degrees.", "free_energies": "A free energy adds to each method's energy the zero-point and thermal terms of a rigid rotor and harmonic oscillator, with Grimme's free-rotor entropy for soft modes, at 1 mol/L. Each state is the lowest arrangement that was found for it, with no symmetry number or entropy of conformers, so values are for one bond. Changes of conformer and of hydrogen bonds, the moves of protons away from an intermediate's centre or within the reactants' and products' complexes, and a metal's uptake of water are all taken to be fast.", "barriers_and_rates": "The barrier is the largest rise in free energy along the path, from the separate reactants, their complex, or any intermediate that is reached before that rise's top. B3LYP-D4, with estimated thermal terms, judges which minima off the path are so reached. But where such a minimum seemed deep enough to raise the barrier, and its way in lay within about 30 kJ/mol of that top, ωB97M-V at 25 °C settles it for all methods. Every method's barrier is along the path that is lowest by ωB97M-V, which needn't be its own lowest. Rates are Eyring's, with no tunnelling or recrossing. The continuum is that of pure water at 25 °C at every temperature, which is a rough stand-in for a hot or concentrated bath, and its own entropy is counted in the energy. Bringing molecules together costs a gas's entropy here, so a barrier from the separate reactants probably grows too fast with temperature, by roughly 15 kJ/mol in 100 K, and these rates give no reliable activation energy."}, "known_errors": "These calculations missed their check against measurements, in every method. On 31 measured rates of molecules in water, ωB97M-V's barriers are 13 kJ/mol (17%) off on average, which is over a hundredfold in rate. It orders 49 of 53 clearly different pairs of molecules' rates rightly, but its differences are about as far off as the measured ones are large. Against 19 etch rates of Si, Ge and their compounds, each taken as one site's barrier, it's 27 kJ/mol (30%) off, and orders only 16 of 21 clear pairs rightly, so it doesn't predict selectivities. Its 22 activation energies are 30 kJ/mol (51%) too low on average. No molecule tested an oxidation, fluoride's attack on Si, or any bond of Si or Ge but Si–O, and nothing tested HfO₂, ZrO₂, a low-k film or any III–V compound but AlN. For Si–Si and Si–H bonds, ωB97M-V's barriers are 4 kJ/mol (5%) off on average against five etch rates of silicon, in baths with no oxidant. Water's own path also runs in such a bath, so a barrier above water's doesn't mean that this etchant slows the step. In our own tests, three new searches in place of the one, with an earlier and less thorough way of following them up, moved 102 barriers by 4 kJ/mol (6%) on average, 13 of them by over 10, and by at most 26. Converging and vibrating the structures again in a triple-zeta basis on every atom moved 21 smaller cases' barriers by 1.2 kJ/mol (1.4%) on average, and by at most 4. The forces leave out the grid's response. Adding it, on a finer grid, moved 34 structures' free energies by 0.3 kJ/mol on average (0.4% of a typical barrier), and by at most 3.", "separate_reactants": {"about": "The zero of every level is the cluster alone at 1 mol/L, and the etchant together with its waters at 1 mol/L, each in the continuum.", "cluster": {"centre": "Si2", "centre's_charge": 1.59, "centre's_neighbours": [{"atoms": "Si2–Si5", "group": "Si(Si)(Si)(Si), which leaves", "length_ang": 2.333, "bond_order": 0.87, "charge": -0.3}, {"atoms": "Si2–O1", "group": "OH", "length_ang": 1.648, "bond_order": 0.77, "charge": -0.91, "hydrogen_bonds_accepted": 0, "angle_from_the_leaving_atom": 106}, {"atoms": "Si2–O3", "group": "OH", "length_ang": 1.649, "bond_order": 0.75, "charge": -0.91, "hydrogen_bonds_accepted": 0, "angle_from_the_leaving_atom": 113}, {"atoms": "Si2–O4", "group": "OH", "length_ang": 1.648, "bond_order": 0.74, "charge": -0.91, "hydrogen_bonds_accepted": 0, "angle_from_the_leaving_atom": 114}], "highest_filled_eV": -9.661, "lowest_empty_eV": 0.694, "imaginary_modes_counted_as_real_per_cm": ["22i"]}, "etchant_with_its_waters": {"molecules": "OH⁻ + 3 H₂O", "highest_filled_eV": -9.85}}, "mechanism": "associative: the centre takes a new group, and the bond breaks afterwards", "lowest_path_found": [{"point": "the reactants' complex", "molecules": "Si₅H₁₁O₃⁻ + 4 H₂O", "free_energy_at_25_C_kJ_per_mol": {"ωB97M-V": -18.4, "PBE0-D3(BJ)": -22.5, "r²SCAN-D4": -25.5, "LC-ωPBE-D3(BJ)": -12.2, "ωB97M-V in C-PCM": -18.0}, "energy_without_thermal_terms_by_ωB97M-V_kJ_per_mol": -103.9, "centre": "Si2", "centre's_charge": 1.59, "centre's_neighbours": [{"atoms": "Si2–Si5", "group": "Si(Si)(Si)(Si), which leaves", "length_ang": 2.363, "bond_order": 0.78, "charge": -0.34}, {"atoms": "Si2–O1", "group": "OH", "length_ang": 1.66, "bond_order": 0.72, "charge": -0.94, "hydrogen_bonds_accepted": 0, "angle_from_the_leaving_atom": 108}, {"atoms": "Si2–O3", "group": "OH", "length_ang": 1.66, "bond_order": 0.72, "charge": -0.94, "hydrogen_bonds_accepted": 0, "angle_from_the_leaving_atom": 108}, {"atoms": "Si2–O4", "group": "O", "length_ang": 1.595, "bond_order": 0.94, "charge": -1.08, "hydrogen_bonds_accepted": 2, "angle_from_the_leaving_atom": 110}]}, {"point": "saddle 1", "what": "Between the two ends of its descents, Si2–O10 forms and H14 moves from O10 to O3.", "unstable_mode_per_cm": "190i", "that_mode_mostly_changes": ["Si2–O10"], "free_energy_at_25_C_kJ_per_mol": {"ωB97M-V": 35.8, "PBE0-D3(BJ)": 41.7, "r²SCAN-D4": 32.9, "LC-ωPBE-D3(BJ)": 44.2, "ωB97M-V in C-PCM": 32.2}, "energy_without_thermal_terms_by_ωB97M-V_kJ_per_mol": -46.5, "centre": "Si2", "centre's_charge": 1.56, "centre's_neighbours": [{"atoms": "Si2–Si5", "group": "Si(Si)(Si)(Si), which leaves", "length_ang": 2.342, "bond_order": 0.84, "charge": -0.27}, {"atoms": "Si2–O1", "group": "OH", "length_ang": 1.664, "bond_order": 0.73, "charge": -0.9, "hydrogen_bonds_accepted": 1, "angle_from_the_leaving_atom": 117}, {"atoms": "Si2–O3", "group": "OH", "length_ang": 1.664, "bond_order": 0.73, "charge": -0.91, "hydrogen_bonds_accepted": 0, "angle_from_the_leaving_atom": 118}, {"atoms": "Si2–O4", "group": "OH", "length_ang": 1.697, "bond_order": 0.65, "charge": -0.94, "hydrogen_bonds_accepted": 0, "angle_from_the_leaving_atom": 103}, {"atoms": "Si2–O10", "group": "OH", "length_ang": 2.355, "bond_order": 0.22, "charge": -0.9, "hydrogen_bonds_accepted": 2, "angle_from_the_leaving_atom": 82}]}, {"point": "intermediate 1", "what": "an adduct", "molecules": "Si₅H₁₃O₄⁻ + 3 H₂O", "free_energy_at_25_C_kJ_per_mol": {"ωB97M-V": 2.9, "PBE0-D3(BJ)": 10.0, "r²SCAN-D4": 6.2, "LC-ωPBE-D3(BJ)": 10.4, "ωB97M-V in C-PCM": 6.7}, "energy_without_thermal_terms_by_ωB97M-V_kJ_per_mol": -80.4, "centre": "Si2", "centre's_charge": 1.6, "centre's_neighbours": [{"atoms": "Si2–Si5", "group": "Si(Si)(Si)(Si), which leaves", "length_ang": 2.378, "bond_order": 0.78, "charge": -0.3}, {"atoms": "Si2–O1", "group": "OH", "length_ang": 1.781, "bond_order": 0.53, "charge": -0.9, "hydrogen_bonds_accepted": 1, "angle_from_the_leaving_atom": 92}, {"atoms": "Si2–O3", "group": "OH", "length_ang": 1.698, "bond_order": 0.69, "charge": -0.92, "hydrogen_bonds_accepted": 0, "angle_from_the_leaving_atom": 118}, {"atoms": "Si2–O4", "group": "OH", "length_ang": 1.699, "bond_order": 0.67, "charge": -0.88, "hydrogen_bonds_accepted": 1, "angle_from_the_leaving_atom": 118}, {"atoms": "Si2–O9", "group": "OH", "length_ang": 1.81, "bond_order": 0.53, "charge": -0.91, "hydrogen_bonds_accepted": 1, "angle_from_the_leaving_atom": 92}]}, {"point": "saddle 2", "what": "Between the two ends of its descents, Si2–Si5 breaks.", "unstable_mode_per_cm": "129i", "that_mode_mostly_changes": ["Si2–Si5"], "free_energy_at_25_C_kJ_per_mol": {"ωB97M-V": 0.6, "PBE0-D3(BJ)": 8.9, "r²SCAN-D4": 3.8, "LC-ωPBE-D3(BJ)": 20.8, "ωB97M-V in C-PCM": -2.1}, "energy_without_thermal_terms_by_ωB97M-V_kJ_per_mol": -84.0, "note": "By ωB97M-V, with the thermal terms, it lies under a neighbouring minimum, and so is no barrier from that side.", "centre": "Si2", "centre's_charge": 1.74, "centre's_neighbours": [{"atoms": "Si2–Si5", "group": "Si(Si)(Si)(Si), which leaves", "length_ang": 2.759, "bond_order": 0.47, "charge": -0.43}, {"atoms": "Si2–O1", "group": "OH", "length_ang": 1.689, "bond_order": 0.67, "charge": -0.87, "hydrogen_bonds_accepted": 1, "angle_from_the_leaving_atom": 87}, {"atoms": "Si2–O3", "group": "OH", "length_ang": 1.714, "bond_order": 0.61, "charge": -0.91, "hydrogen_bonds_accepted": 1, "angle_from_the_leaving_atom": 174}, {"atoms": "Si2–O4", "group": "OH", "length_ang": 1.683, "bond_order": 0.68, "charge": -0.89, "hydrogen_bonds_accepted": 1, "angle_from_the_leaving_atom": 81}, {"atoms": "Si2–O9", "group": "OH", "length_ang": 1.672, "bond_order": 0.72, "charge": -0.9, "hydrogen_bonds_accepted": 0, "angle_from_the_leaving_atom": 90}]}, {"point": "intermediate 2", "what": "an intermediate with the bond broken and a new group on the centre", "molecules": "SiH₄O₄ + Si₄H₉⁻ + 3 H₂O", "free_energy_at_25_C_kJ_per_mol": {"ωB97M-V": -59.1, "PBE0-D3(BJ)": -49.7, "r²SCAN-D4": -55.8, "LC-ωPBE-D3(BJ)": -28.7, "ωB97M-V in C-PCM": -65.6}, "energy_without_thermal_terms_by_ωB97M-V_kJ_per_mol": -140.3, "centre": "Si2", "centre's_charge": 1.93, "centre's_neighbours": [{"atoms": "Si2–Si5", "group": "Si(Si)(Si)(Si), which leaves", "length_ang": 4.031, "bond_order": 0, "charge": -0.53}, {"atoms": "Si2–O1", "group": "OH", "length_ang": 1.633, "bond_order": 0.76, "charge": -0.94, "hydrogen_bonds_accepted": 0, "angle_from_the_leaving_atom": 77}, {"atoms": "Si2–O3", "group": "OH", "length_ang": 1.651, "bond_order": 0.71, "charge": -0.91, "hydrogen_bonds_accepted": 1, "angle_from_the_leaving_atom": 52}, {"atoms": "Si2–O4", "group": "OH", "length_ang": 1.639, "bond_order": 0.74, "charge": -0.91, "hydrogen_bonds_accepted": 0, "angle_from_the_leaving_atom": 88}, {"atoms": "Si2–O9", "group": "OH", "length_ang": 1.627, "bond_order": 0.77, "charge": -0.94, "hydrogen_bonds_accepted": 0, "angle_from_the_leaving_atom": 159}]}, {"point": "saddle 3", "what": "Between the two ends of its descents, H25 moves from O9 to Si5.", "unstable_mode_per_cm": "1604i", "that_mode_mostly_changes": ["O9–H25", "Si5–H25"], "free_energy_at_25_C_kJ_per_mol": {"ωB97M-V": -33.9, "PBE0-D3(BJ)": -30.9, "r²SCAN-D4": -47.1, "LC-ωPBE-D3(BJ)": -14.0, "ωB97M-V in C-PCM": -37.7}, "energy_without_thermal_terms_by_ωB97M-V_kJ_per_mol": -100.6, "centre": "Si2", "centre's_charge": 1.9, "centre's_neighbours": [{"atoms": "Si2–Si5", "group": "Si(Si)(Si)(Si), which leaves", "length_ang": 4.039, "bond_order": 0, "charge": -0.32}, {"atoms": "Si2–O1", "group": "OH", "length_ang": 1.653, "bond_order": 0.71, "charge": -0.93, "hydrogen_bonds_accepted": 0, "angle_from_the_leaving_atom": 101}, {"atoms": "Si2–O3", "group": "OH", "length_ang": 1.645, "bond_order": 0.74, "charge": -0.95, "hydrogen_bonds_accepted": 0, "angle_from_the_leaving_atom": 153}, {"atoms": "Si2–O4", "group": "OH", "length_ang": 1.65, "bond_order": 0.73, "charge": -0.95, "hydrogen_bonds_accepted": 0, "angle_from_the_leaving_atom": 77}, {"atoms": "Si2–O9", "group": "OH", "length_ang": 1.614, "bond_order": 0.84, "charge": -1.02, "hydrogen_bonds_accepted": 1, "angle_from_the_leaving_atom": 44}], "other_changing_bonds": [{"atoms": "Si5–H25", "length_ang": 1.769, "bond_order": 0.59}, {"atoms": "O9–H25", "length_ang": 1.313, "bond_order": 0.33}]}, {"point": "the products' complex", "molecules": "SiH₃O₄⁻ + Si₄H₁₀ + 3 H₂O", "free_energy_at_25_C_kJ_per_mol": {"ωB97M-V": -104.2, "PBE0-D3(BJ)": -81.7, "r²SCAN-D4": -98.4, "LC-ωPBE-D3(BJ)": -88.3, "ωB97M-V in C-PCM": -99.0}, "energy_without_thermal_terms_by_ωB97M-V_kJ_per_mol": -176.2, "centre": "Si2", "centre's_charge": 1.87, "centre's_neighbours": [{"atoms": "Si2–Si5", "group": "SiH(Si)(Si)(Si), which leaves", "length_ang": 4.198, "bond_order": 0, "charge": -0.01}, {"atoms": "Si2–O1", "group": "O", "length_ang": 1.587, "bond_order": 0.96, "charge": -1.1, "hydrogen_bonds_accepted": 2}, {"atoms": "Si2–O3", "group": "OH", "length_ang": 1.651, "bond_order": 0.72, "charge": -0.95, "hydrogen_bonds_accepted": 0}, {"atoms": "Si2–O4", "group": "OH", "length_ang": 1.667, "bond_order": 0.69, "charge": -0.93, "hydrogen_bonds_accepted": 0}, {"atoms": "Si2–O11", "group": "OH", "length_ang": 1.666, "bond_order": 0.68, "charge": -0.93, "hydrogen_bonds_accepted": 0}]}], "barrier": {"at_25_C_kJ_per_mol": {"ωB97M-V": 54.2, "PBE0-D3(BJ)": 64.1, "r²SCAN-D4": 58.4, "LC-ωPBE-D3(BJ)": 56.4, "ωB97M-V in C-PCM": 50.2}, "range_over_the_methods_kJ_per_mol": 13.9, "that_range_as_percent_of_ωB97M-V's_barrier": 26, "by_ωB97M-V_it_runs": "from the reactants' complex to saddle 1", "its_parts_by_ωB97M-V_kJ_per_mol": {"energy_in_a_vacuum": 45.3, "the_continuum": 12.1, "zero_point_energy": -3.9, "thermal_enthalpy": -1.0, "minus_T_times_entropy": 1.6}, "the_same_rise_by_the_structures'_B3LYP-D4_kJ_per_mol": 66.8}, "rates": [{"celsius": 25, "barrier_by_ωB97M-V_kJ_per_mol": 54.2, "log10_of_the_rate_per_second_with_1_mol_per_L_of_etchant": {"ωB97M-V": 3.3, "PBE0-D3(BJ)": 1.6, "r²SCAN-D4": 2.6, "LC-ωPBE-D3(BJ)": 2.9, "ωB97M-V in C-PCM": 4.0}, "log10_of_the_dilute_rate_constant_from_the_separate_reactants_by_ωB97M-V_L_per_mol_s": 6.5}, {"celsius": 80, "barrier_by_ωB97M-V_kJ_per_mol": 54.4, "log10_of_the_rate_per_second_with_1_mol_per_L_of_etchant": {"ωB97M-V": 4.8, "PBE0-D3(BJ)": 3.3, "r²SCAN-D4": 4.2, "LC-ωPBE-D3(BJ)": 4.5, "ωB97M-V in C-PCM": 5.4}}], "net_reaction": {"about": "That bond's reaction with the neutral reagent, between separate molecules in the continuum with no explicit water, each at 1 mol/L but for water, which is pure. Against eight measured equilibria, ωB97M-V's net reactions are 28 kJ/mol (109%) too favourable for the four in which HF replaces a borate's OH, and 6 (47%) off on average for the rest.", "smiles": "O + O[Si](O)(O)[Si]([SiH3])([SiH3])[SiH3] >> O[Si](O)(O)O + [SiH3][SiH]([SiH3])[SiH3]", "free_energy_at_25_C_kJ_per_mol": {"ωB97M-V": -113.2, "PBE0-D3(BJ)": -93.4, "r²SCAN-D4": -108.2, "LC-ωPBE-D3(BJ)": -97.5, "CCSD(T)": -110.8, "ωB97M-V in C-PCM": -117.2}, "energy_without_thermal_terms_by_ωB97M-V_kJ_per_mol": -92.7}, "starts_in_the_search": 9160, "series": ["Si(OH)₃ bound to a larger piece of Si or SiGe, in which what changes is the group that leaves", "Si(OH)₃–Si(SiH₃)₃ with each etchant"], "structures_ang": {"the separate cluster": ["O 1.055 1.815 1.787", "Si 1.538 0.566 0.826", "O 2.734 1.012 -0.218", "O 2.319 -0.607 1.681", "Si -0.396 -0.183 -0.241", "Si -1.214 1.541 -1.603", "Si 0.163 -2.054 -1.537", "Si -1.985 -0.756 1.384", "H 1.712 2.288 2.324", "H 2.545 1.710 -0.863", "H 1.841 -1.051 2.398", "H -2.403 1.085 -2.370", "H -1.605 2.711 -0.773", "H -0.167 1.972 -2.566", "H 0.697 -3.139 -0.672", "H -1.032 -2.569 -2.256", "H 1.200 -1.695 -2.540", "H -2.375 0.446 2.168", "H -1.422 -1.767 2.318", "H -3.204 -1.325 0.751"], "the reactants' complex": ["O -0.372 0.608 -2.615", "Si -0.801 0.657 -1.012", "O -2.443 0.432 -1.103", "O -0.352 1.980 -0.242", "Si 0.141 -1.233 0.049", "Si 2.479 -1.114 0.113", "Si -0.426 -3.217 -1.057", "Si -0.571 -1.436 2.271", "O 2.111 2.765 -0.626", "O 2.238 1.401 -2.982", "O -1.521 2.424 2.053", "O -3.657 0.894 1.324", "H 0.566 0.855 -2.809", "H -2.933 0.553 -0.253", "H 1.163 2.468 -0.426", "H 2.934 0.100 0.845", "H 3.070 -2.298 0.797", "H 3.055 -1.056 -1.259", "H 0.156 -4.419 -0.397", "H 0.065 -3.196 -2.463", "H -1.903 -3.400 -1.098", "H 0.029 -2.629 2.930", "H -2.051 -1.573 2.356", "H -0.182 -0.240 3.068", "H 2.655 2.360 0.065", "H 2.311 1.900 -2.126", "H 2.829 0.639 -2.878", "H -1.023 2.264 1.186", "H -0.983 1.997 2.736", "H -2.917 1.437 1.703", "H -3.667 0.080 1.851"], "saddle 1": ["O 1.145 -1.576 -0.763", "Si 0.625 -0.880 0.655", "O -0.494 -1.687 1.587", "O 1.936 -1.309 1.645", "Si 0.644 1.460 0.752", "Si 2.552 2.225 1.883", "Si 0.590 2.514 -1.337", "Si -1.202 2.213 1.981", "O -0.315 -0.661 -2.952", "O -1.328 -0.504 -0.606", "O -2.594 -2.742 -1.110", "O -0.165 -4.120 -1.175", "H 0.714 -1.283 -1.599", "H -1.373 -1.579 1.190", "H 2.810 -1.134 1.270", "H 2.628 3.712 1.889", "H 2.557 1.768 3.299", "H 3.796 1.714 1.241", "H -0.756 2.446 -1.961", "H 1.572 1.905 -2.273", "H 0.947 3.953 -1.188", "H -1.197 3.695 2.122", "H -1.206 1.626 3.349", "H -2.475 1.824 1.313", "H -0.852 -0.513 -2.099", "H -0.733 -1.418 -3.387", "H -1.888 0.243 -0.354", "H -2.168 -1.850 -0.884", "H -3.126 -2.973 -0.333", "H 0.419 -3.355 -1.002", "H -1.064 -3.717 -1.153"], "intermediate 1": ["O -2.302 0.392 0.179", "Si -1.276 -0.751 -0.722", "O -2.425 -1.967 -0.435", "O -1.360 0.329 -2.031", "Si 0.506 -0.503 0.833", "Si -0.189 -0.175 3.046", "Si 2.045 -2.271 0.865", "Si 1.839 1.363 0.345", "O -0.287 -1.837 -1.779", "O 1.828 -0.908 -3.199", "O -1.011 3.074 -1.821", "O -1.869 2.941 0.866", "H -2.766 -0.034 0.913", "H -2.215 -2.816 -0.850", "H -0.854 0.027 -2.799", "H -0.843 1.151 3.224", "H 0.951 -0.239 4.004", "H -1.175 -1.211 3.466", "H 2.956 -2.194 2.042", "H 1.361 -3.595 0.922", "H 2.898 -2.275 -0.356", "H 2.235 1.383 -1.091", "H 1.146 2.645 0.640", "H 3.098 1.348 1.143", "H -0.060 -2.695 -1.393", "H 2.190 -0.171 -2.686", "H 1.078 -1.251 -2.646", "H -1.257 3.205 -0.880", "H -1.122 2.102 -1.935", "H -2.002 1.975 0.653", "H -1.120 2.957 1.481"], "saddle 2": ["O 1.715 0.748 -0.422", "Si 0.912 0.710 1.063", "O 2.342 0.439 1.970", "O 0.191 -0.704 1.622", "Si -1.443 0.849 -0.368", "Si -1.829 2.627 -1.859", "Si -3.389 0.899 0.942", "Si -1.808 -1.019 -1.742", "O 0.552 2.180 1.774", "O 3.245 -2.210 2.016", "O 2.707 -1.552 -1.599", "O 1.126 -3.017 0.168", "H 1.162 1.035 -1.163", "H 3.035 1.104 1.856", "H 0.667 -1.092 2.377", "H -0.758 2.715 -2.898", "H -1.823 3.945 -1.155", "H -3.121 2.570 -2.609", "H -3.461 -0.275 1.862", "H -3.426 2.112 1.814", "H -4.674 0.905 0.180", "H -0.678 -1.222 -2.697", "H -1.914 -2.276 -0.946", "H -3.046 -0.957 -2.579", "H -0.240 2.617 1.430", "H 2.999 -1.258 2.012", "H 2.578 -2.620 1.430", "H 3.635 -1.687 -1.354", "H 2.450 -0.707 -1.161", "H 0.631 -2.275 0.568", "H 1.663 -2.586 -0.536"], "intermediate 2": ["O -1.073 -1.065 1.608", "Si -0.641 0.399 2.188", "O -0.408 1.450 0.937", "O 0.688 0.194 3.124", "Si 1.725 -0.059 -1.044", "Si 0.865 -2.164 -1.639", "Si 3.093 0.230 -2.930", "Si 3.393 -0.922 0.366", "O -1.727 1.078 3.191", "O -4.005 1.947 2.008", "O -2.630 -1.033 -0.611", "O -2.778 1.730 -0.459", "H -1.629 -1.096 0.784", "H 0.244 1.133 0.241", "H -3.703 1.982 1.070", "H 0.491 -2.984 -0.446", "H 1.749 -3.055 -2.458", "H -0.401 -2.063 -2.437", "H 3.992 1.420 -2.804", "H 4.005 -0.906 -3.280", "H 2.297 0.478 -4.173", "H 4.140 -2.142 -0.080", "H 4.456 0.081 0.688", "H 2.825 -1.308 1.703", "H -2.577 1.417 2.802", "H -2.748 -0.061 -0.724", "H 1.395 -0.382 2.794", "H -4.223 2.863 2.239", "H -2.132 -1.319 -1.394", "H -1.873 1.792 -0.073", "H -2.808 2.366 -1.190"], "saddle 3": ["O 3.339 1.087 -1.169", "Si 1.867 1.651 -0.669", "O 1.953 3.236 -1.102", "O 1.847 1.468 0.972", "Si -0.127 -1.821 -0.134", "Si 0.194 -3.794 -1.362", "Si -2.373 -1.960 0.536", "Si 1.016 -2.253 1.870", "O 0.595 0.920 -1.340", "O -0.688 1.541 2.037", "O -0.503 4.478 -0.953", "O -1.670 2.021 -0.495", "H 3.570 0.182 -0.916", "H 1.100 3.736 -1.079", "H -1.198 1.663 1.202", "H -0.204 -5.038 -0.636", "H 1.624 -3.978 -1.750", "H -0.586 -3.789 -2.635", "H -2.765 -3.270 1.138", "H -3.309 -1.731 -0.604", "H -2.695 -0.920 1.557", "H 0.693 -1.236 2.914", "H 0.715 -3.584 2.480", "H 2.496 -2.209 1.683", "H 0.316 -0.273 -0.867", "H -0.780 4.862 -1.799", "H 0.954 1.459 1.398", "H -0.955 0.672 2.371", "H -1.073 3.681 -0.835", "H -2.465 1.650 -0.907", "H -0.887 1.550 -0.906"], "the products' complex": ["O -0.893 2.561 -0.095", "Si 0.554 2.536 -0.745", "O 1.754 2.015 0.264", "O 1.105 4.004 -1.313", "Si 0.052 -1.598 -0.219", "Si 2.385 -1.522 -0.442", "Si -0.928 -2.321 -2.222", "Si -0.485 -3.065 1.530", "O -2.707 1.220 -1.489", "O 1.086 0.842 2.655", "O 0.605 1.621 -2.136", "O -1.487 1.542 2.216", "H -0.483 -0.258 0.122", "H 1.509 1.523 1.084", "H 1.348 4.655 -0.639", "H 2.809 -0.675 -1.586", "H 2.880 -2.905 -0.684", "H 3.028 -1.016 0.798", "H -0.614 -1.380 -3.330", "H -2.406 -2.410 -2.087", "H -0.409 -3.666 -2.587", "H 0.036 -4.428 1.242", "H 0.124 -2.592 2.803", "H -1.957 -3.158 1.723", "H -2.864 0.404 -0.993", "H 0.112 1.029 2.601", "H 1.162 -0.119 2.751", "H -0.232 1.200 -2.381", "H -2.033 1.724 -0.941", "H -1.784 2.270 2.781", "H -1.265 1.967 1.319"]}, "run_times": ["search by a learned potential (OrbMol-v2) plus a model of solvation (31 atoms): 1,022 s on 32 vCPUs (AMD EPYC).", "convergence of saddles, with the descents to their ends, by B3LYP-D4 in C-PCM water, in PySCF, 3 runs (31 atoms): 693 to 1,064 s each on 16 vCPUs (AMD EPYC, Intel Xeon).", "relaxation of the lowest candidates by B3LYP-D4 in C-PCM water, in PySCF, 5 runs (31 atoms): 46 to 1,235 s each on 16 vCPUs (AMD EPYC, Intel Xeon).", "vibrations by B3LYP-D4 in C-PCM water, in PySCF, 7 runs (31 atoms): 639 to 1,652 s each on 32 vCPUs (AMD EPYC, Intel Xeon).", "search by a learned potential (OrbMol-v2) plus a model of solvation, 3 runs (11 to 20 atoms): 27 to 298 s each on 16 vCPUs (AMD EPYC).", "relaxation of the lowest candidates by B3LYP-D4 in C-PCM water, in PySCF (20 atoms): 288 s on 8 vCPUs (AMD EPYC).", "vibrations by B3LYP-D4 in C-PCM water, in PySCF, 2 runs (14 to 20 atoms): 98 to 349 s each on 16 vCPUs (AMD EPYC, Intel Xeon).", "relaxation of the lowest candidates by B3LYP-D4 in C-PCM water, in PySCF, 4 runs (3 to 14 atoms): 17 to 108 s each on 4 vCPUs (AMD EPYC).", "vibrations by B3LYP-D4 in C-PCM water, in PySCF, 3 runs (3 to 11 atoms): 7 to 101 s each on 4 vCPUs (AMD EPYC).", "search by a learned potential (OrbMol-v2) plus a model of solvation, 2 runs (3 to 9 atoms): 10 to 208 s each on 4 vCPUs (AMD EPYC).", "def2-TZVPD single points in PySCF, in four functionals in SMD water, and in ωB97M-V also in C-PCM and a vacuum, 7 runs (31 atoms): 750 to 850 s each on 8 vCPUs (AMD EPYC).", "def2-TZVPD single points in PySCF, in four functionals in SMD water, and in ωB97M-V also in C-PCM and a vacuum, 5 runs (3 to 20 atoms): 18 to 443 s each on 4 vCPUs (AMD EPYC, Intel Xeon)."]}